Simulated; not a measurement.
{"formula": "YInSeS", "space_group": "P-6m2", "property": "relaxed structure and formation energy", "method": {"name": "r²SCAN+rVV10", "program": "dft", "known_error": "On compounds with a large volume per atom in our tests, it missed measured formation enthalpies by 0.06 eV per atom and volumes by 1.7% on average. Its competing phases and elements may have used one too. Put on one zero, their energies agreed within 0.13 meV per atom in nine of ten, but about one magnetic run in fifty ended in another state."}, "notes": ["A learned potential took the relaxation's first steps, and DFT finished it. No distortion of lower symmetry was looked for, except any that an order of spins or orbitals brings, so the crystal may be unstable against one.", "The hull is built from a list of measured and predicted phases of these elements, in the same method. Most of those were relaxed by a learned potential and then loosely by DFT, which in a few left the potential's cell as it was.", "In our tests the cohesive energies of 22 transition metals missed by 0.4 eV per atom on average, and a compound carries its elements' errors in proportion.", "A label such as In1 counts that element's sites, in the structure's order.", "Our list of phases has no other structure of this formula, so none was compared."], "caution": "Some of these results are doubtful; see the notes after them.", "structure": {"cell": {"a": 4.017, "c": 15.207}, "sites": [["Y", "2g", 0, 0, 0.2426], ["In", "1c", "1/3", "2/3", 0], ["In", "1f", "2/3", "1/3", 0.5], ["Se", "2h", "1/3", "2/3", 0.3517], ["S", "2i", "2/3", "1/3", 0.1453]], "relaxed_in": "r²SCAN+rVV10", "before_relaxation": {"source": "a calculated one from the Open Quantum Materials Database", "space_group": "P-6m2", "cell": {"a": 4.055, "c": 15.338}, "sites": [["Y", "2g", 0, 0, 0.2421], ["In", "1c", "1/3", "2/3", 0], ["In", "1f", "2/3", "1/3", 0.5], ["Se", "2h", "1/3", "2/3", 0.3509], ["S", "2i", "2/3", "1/3", 0.1457]]}}, "values": {"formation_energy_eV_per_atom": -1.56, "energy_above_hull_meV_per_atom": 73, "cohesive_energy_eV_per_atom": 4.75, "band_gap_eV": 0.93, "gap_is_direct": false, "least_direct_gap_eV": 2.02, "density_g_per_cm3": 4.92, "volume_Å3_per_atom": 26.57, "magnetic_order": "none", "dimensions_of_bonding": 3, "is_polar": false, "nearest_neighbours_Å": {"Y–S": 2.75, "Y–Se": 2.85, "In–S": 3.2, "In–Se": 3.24}, "neighbours": {"Y": "3 S at 2.75 Å and 3 Se at 2.85 Å [YS₃Se₃ octahedron]", "In1": "6 S at 3.20 Å [InS₆ trigonal prism]", "In2": "6 Se at 3.24 Å [InSe₆ trigonal prism]", "Se": "3 Y at 2.85 Å and 3 In at 3.24 Å", "S": "3 Y at 2.75 Å and 3 In at 3.20 Å"}, "lowest_mixture_of_other_formulas": [{"formula": "Y2S3", "space_group": "Pnma", "share_of_atoms": 0.312, "formation_energy_eV_per_atom": -2.427, "structure_is_from": "the Materials Project"}, {"formula": "Y2Se2S", "space_group": "Cmcm", "share_of_atoms": 0.312, "formation_energy_eV_per_atom": -2.275, "structure_is_by_analogy": true}, {"formula": "InSe", "space_group": "R3m", "share_of_atoms": 0.25, "formation_energy_eV_per_atom": -0.654, "structure_is_from": "the Materials Project"}, {"formula": "In", "share_of_atoms": 0.125}], "energy_above_that_mixture_meV_per_atom": 73}, "notes_on_the_results": {"notes": ["Through its 3 Se and 3 S, Y shares edges with 6 Y and 6 In, and corners with 6 In. Through its 6 S, In1 shares edges with 6 Y and 6 In, and corners with 6 Y. Through its 6 Se, In2 shares edges with 6 Y and 6 In, and corners with 6 Y.", "The formation energy is relative to hcp Y (ferromagnetic in r²SCAN+rVV10, unlike the real metal; the moments lower that metal by about 40 meV per Y atom), fcc In, trigonal Se and orthorhombic S₈.", "The Y₂S₃ in the mixture lies 10 meV per atom below a measured form, which is in space group P2_1/m (COD 4030479).", "No moments survive from a start with parallel spins.", "The band gap is indirect, from Γ to K. The least direct gap lies at M.", "At its size, the gap in r²SCAN+rVV10 is typically 20 to 40% too narrow, by our tests, and can be under half the real one."]}, "run_times": {"relaxation_and_ground_state": ["The learned potential PET-MAD, first guess at the structure, which DFT may not use (8 atoms): 10 s on 4 vCPUs (Intel Xeon).", "r²SCAN+rVV10 single point (8 atoms, 72 k-points, spin-polarised): 13 s on 4 vCPUs (AMD EPYC).", "r²SCAN+rVV10 relaxation (8 atoms, 98 k-points, 6 steps): 17 s on 4 vCPUs (AMD EPYC).", "r²SCAN+rVV10 relaxation (8 atoms, 243 k-points, 3 steps): 9 s on 16 vCPUs (AMD EPYC).", "r²SCAN+rVV10 single point with band energies, 2 runs (8 atoms, 128 k-points): 13 s (bands at 27 k-points) and 22 s (bands at 79 k-points) on 4 vCPUs (AMD EPYC).", "Together these used 7.4 vCPU-minutes."]}}